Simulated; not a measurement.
{"formula": "La5Co2Ag2", "space_group": "Cmce", "property": "plasma frequency and Fermi velocity", "method": {"name": "r²SCAN", "program": "The DFT code and BoltzTraP2 26.3.1", "known_error": "In our tests on 28 metals, its plasma frequencies missed the measured ones by 13% in the median and were mostly too high, most of all in the magnets Fe and FeSn, at 1.7 and 2.6 times the measured."}, "notes": ["BoltzTraP2 interpolated the bands from 2408 irreducible k-points. The sums over the Fermi surface are at 300 K, without spin–orbit coupling. The plasma frequency is Drude's, unscreened. All electrons are taken to have one mean free path λ, which isn't calculated. Correlations that make electrons heavier are left out.", "These are the figures of the magnetic order that is given, and can change much with that order.", "The remaining notes are on the crystal's structure and ground state.", "r²SCAN puts the magnetic metals Cr, Fe and Co too low in energy beside many of their compounds, so one that has been made can seem unstable, most of all where that element is among its competing phases.", "r²SCAN can give a metal moments that are too large, or that the real one lacks, and can choose the wrong order."], "structure": {"cell": {"a": 16.334, "b": 7.628, "c": 7.678}, "sites": [["La", "4a", 0, 0, 0], ["La", "16g", 0.1207, 0.169, 0.3305], ["Co", "8f", 0, 0.1371, 0.6327], ["Ag", "8d", 0.2161, 0, 0]], "relaxed_in": "r²SCAN", "starting_structure": "a calculated one from the Alexandria database"}, "values": {"plasma_frequency_eV": 2.18, "rms_fermi_velocity_1e5_m_per_s": 2.48, "resistivity_times_mean_free_path_1e-16_ohm_m2": 27.6, "lowest_plasma_frequency_eV": 2.13, "highest_plasma_frequency_eV": 2.27, "resistivity_times_mean_free_path_along_best_axis_1e-16_ohm_m2": 25.7, "resistivity_times_mean_free_path_along_worst_axis_1e-16_ohm_m2": 29.0}, "ground_state": {"method": "r²SCAN", "program": "dft", "energy_above_hull_meV_per_atom": 115, "magnetic_order": "antiferromagnetic"}, "notes_on_the_results": {"notes": ["The plasma frequency is 2.27 eV along c, 2.13 along a and 2.13 along b, with a root mean square of 2.18. On their own k-mesh, these sums have 0.78 states per eV and atom at the Fermi level.", "The resistivity times λ is 25.7 × 10⁻¹⁶ Ω m² along c, 28.2 along b and 29.0 along a, with a harmonic mean of 27.6."]}, "run_times": {"this_property": ["r²SCAN single point with band energies, 14 runs (18 atoms, 200 k-points, spin-polarised): from 2.9 min (bands at 48 k-points) to 10 min (bands at 320 k-points) on 16 vCPUs, summing to 78 min.", "BoltzTraP2, band interpolation and Boltzmann transport, 5 runs (18 atoms, 24 bands): from 3 s (48 irreducible k-points) to 36 s (2,408 irreducible k-points) on 4 vCPUs (AMD EPYC), summing to 54 s.", "Together these used 21 vCPU-hours."]}}